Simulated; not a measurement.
{"formula": "Mo2Co3Ir3", "space_group": "P-6m2", "property": "orbital make-up of the electronic states", "method": {"name": "r²SCAN, with Löwdin's projections of the states", "program": "our DFT code", "known_error": "In our tests on 61 crystals, our DFT code and VASP agreed within 0.05 eV on a centre and 1 point on a share nine times in ten, but another choice of orbitals often changes a share by 10 to 60% of itself, and typically moves a centre by 0.1 eV, or by 0.3 for an early metal's d and 0.7 for a metal's p."}, "notes": ["Our DFT code projects the states on free atoms' orbitals, made orthogonal by Löwdin's method, and our own script averages over energy, so counts and shares are approximate.", "A shell's centre is the mean energy of the middle 80% of its filled states, over all its element's atoms, and its marks are the means around their 10% and 90% points. Its count includes its share of the bonds, so a formally empty shell has one too.", "Energies are from the Fermi level, and states are counted down to −12 eV, or −17 for Mo 4d. A shell may have gaps between its marks, so its centre is a mean and needn't be a level. Weight in a distant band can pull a mark far out, and the centre too.", "Densities of states are of both spins, and are converged to about 5%, except beside narrow peaks and in dips. Those at the Fermi level are averaged over about 0.1 eV, so beside a steep edge they take in its tail.", "The rest of the states lies in shells that aren't named, such as most elements' outer s, or in no orbital, as between the atoms. Most metals' empty p shells aren't projected on, so their neighbours' counts and shares take in part of that weight.", "These states are calculated without spin–orbit coupling, which would split Ir 5d.", "The remaining notes are on the crystal's structure and ground state.", "r²SCAN puts the magnetic metals Cr, Fe and Co too low in energy beside many of their compounds, so one that has been made can seem unstable, most of all where that element is among its competing phases.", "r²SCAN can give a metal moments that are too large, or that the real one lacks, and can choose the wrong order."], "values": {"filled_shells": {"Mo 4d": {"electrons_per_atom": 5.3, "centre_eV": -3.39, "lower_mark_eV": -6.2, "upper_mark_eV": -0.9}, "Co 3d": {"electrons_per_atom": 7.7, "centre_eV": -2.27, "lower_mark_eV": -4.5, "upper_mark_eV": -0.6}, "Ir 5d": {"electrons_per_atom": 7.9, "centre_eV": -3.93, "lower_mark_eV": -6.3, "upper_mark_eV": -1.2}}, "states_at_the_fermi_level_per_eV_per_atom": 0.44, "mean_states_per_eV_per_atom_in_ranges_from_the_fermi_level": {"−1.5 to 0 eV": 1.12, "−0.3 to 0 eV": 0.47, "0 to 0.3 eV": 0.47, "0 to 1.5 eV": 0.93}, "shares_at_the_fermi_level_percent": {"Co 3d": 38, "Mo 4d": 26, "Ir 5d": 22, "the rest": 14}, "states_at_the_fermi_level_per_eV_per_atom_of_its_element": {"Mo 4d": 0.46, "Co 3d": 0.44, "Ir 5d": 0.25}}, "structure": {"cell": {"a": 5.366, "c": 4.252}, "sites": [["Mo", "1a", 0, 0, 0], ["Mo", "1d", "1/3", "2/3", 0.5], ["Co", "3j", 0.499, 0.501, 0], ["Ir", "3k", 0.8305, 0.1695, 0.5]], "relaxed_in": "r²SCAN", "starting_structure": "a calculated one from the Open Quantum Materials Database"}, "ground_state": {"method": "r²SCAN", "program": "our DFT code", "energy_above_hull_meV_per_atom": 73, "magnetic_order": "ferromagnetic"}, "notes_on_the_results": {"notes": ["Within 1.5 eV of the Fermi level the density of states, per eV and atom and averaged over about 0.1 eV, is highest (1.88) at the lower end of that range. Within 1.5 eV of the Fermi level it is lowest (0.39) at −0.10 eV."]}, "run_times": {"this_property": ["Our DFT code, r²SCAN single point with density of states (8 atoms, 8×8×8 k-mesh, 3,136-point k-mesh for the density of states, spin-polarised): 82 s on 16 vCPUs (Intel Xeon)."]}}